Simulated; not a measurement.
{"fragment": "Al(N(CH3)2)Br2", "formula": "AlC2H6NBr2", "face": "Al₃Sc(111)", "about": "Part of a network of reactions for the thermal atomic layer deposition of Al3Sc on itself. The slab was cut from the crystal at rev-vdW-DF2's lattice (a = 4.094 Å), and is 7.3 Å thick, with its lowest 50% of atoms held and Al and Sc outermost. In rev-vdW-DF2 it had the lowest surface energy of 9 endings of 5 low-index faces that aren't polar, each in its smallest cell, at chemical potentials midway between those of the film's equilibria with its two neighbouring solids. In rev-vdW-DF2's tests of this slab with Cl, CO and an adatom, a finer k-mesh than the energies' moved an energy of adsorption by up to 0.03 eV (2.3%), a wider cell (where the site was the same) by 0.04 eV (2.8%), and more held layers by 0.11 eV (7.6%), where the percentages are of those energies' mean size.", "method": "Plane-wave PAW DFT. rev-vdW-DF2 made the structures and vibrations, from starts that learned potentials proposed, and r²SCAN+rVV10, optB88-vdW and RPBE are single points on those structures. optB88-vdW is close kin to rev-vdW-DF2, so their agreement shows little, and RPBE has no dispersion, so it binds large fragments too weakly. A star marks what is adsorbed. Each fragment is alone in its cell on a clean face, where a film that grows is crowded and rough. Energies are electronic, with no zero-point energy unless they say so. The slab is Al48Sc16, with its lowest 32 atoms held, in a cell of 1.16 nm² by 25 Å, with a dipole correction. Its k-mesh is 2×2 shifted for structures and 3×3 shifted for energies, which are extrapolated from a Gaussian smearing of 0.2 eV. Each energy had a search for lower electronic states. rev-vdW-DF2's also tested for a magnet, and the other methods have spin only where it found one. Free molecules and solids were relaxed in rev-vdW-DF2 too, in cells and meshes of their own, and each method has one cutoff for them and the slab. Atoms count as bonded within 1.22 times the sum of their covalent radii plus 0.1 Å, and hollows of different stacking aren't told apart. Wavenumbers are with the slab held still, so by the reduced mass the stretch of a bond to one of its atoms is too low, by up to about half where that atom is much the lighter.", "search": "The learned potential PET-MAD relaxed 112 starts, which were made by docking it at random sites. It then tried 96 changes to the lowest. Another learned potential relaxed 144 more starts. DFT relaxed 5 of the proposed structures.", "known_errors": ["Against 9 binding energies of H, O and small molecules on Ru, Rh and Ir, derived from measurements, the mean absolute error was 0.33 eV (29% of the mean size) in rev-vdW-DF2, 0.49 (43%) in r²SCAN+rVV10, 0.33 (29%) in optB88-vdW and 0.29 (25%) in RPBE. In rev-vdW-DF2, all of them were too strong. RPBE's error is mostly that of NH₃ and two alkanes, which it binds too weakly or not at all. In rev-vdW-DF2, 7 differences between them of over 0.2 eV (0.61 on average) were 25% off, and 100% had the right sign. So rev-vdW-DF2 missed our pass mark (0.2 eV and 25%, with differences under 50% off and 85% right in sign). Trends between faces are barely tested. No measured case had a halogen, a precursor or a large ligand, or was on Mo or a compound.", "In all 26 whole reactions that were checked against tabulated enthalpies (of metal halides, carbonyls and RuO₄), all four methods put the way from the gaseous precursor to the film too far uphill, by a mean 1.6 to 1.9 eV a molecule (47% to 57% of the mean size). Their spread doesn't show this error, and how it's shared among the steps is unknown.", "A random 75 early fragments were searched again, about three times as hard and from another seed. In rev-vdW-DF2 that found a state over 0.1 eV lower (3% of a mean formation energy) in 6 of them, by at most 0.8 eV. The larger ones among them had had about 50 to 65 starts on PET-MAD, where later ones have 112."], "first_starts_that_became_something_else_on_PET-MAD": {"Al(N(CH3)2)Br* + Br*": 10, "Al(N(CH3)2)* + 2 Br*": 2}, "adsorption_energy_eV": {"reaction": "Al(N(CH3)2)Br2(g) → Al(N(CH3)2)Br2*", "rev-vdW-DF2": -2.08, "r²SCAN+rVV10": -2.16, "optB88-vdW": -2.15, "RPBE": -0.8, "range": "1.36 eV, 76% of their mean size (0.08 eV without RPBE)", "signs": "agree"}, "formation_energy_eV": {"reaction": "Al(solid) + 2 HBr(g) + 2 CH4(g) + NH3(g) → Al(N(CH3)2)Br2* + 3.5 H2(g)", "rev-vdW-DF2": -2.6, "r²SCAN+rVV10": -2.53, "optB88-vdW": -2.96, "RPBE": -0.78, "range": "2.18 eV, 98% of their mean size (0.43 eV without RPBE)", "signs": "agree"}, "desorption": {"about": "Whole, by detailed balance with an ideal gas, assuming that every collision sticks with no barrier, on 15 sites a nm². It may react sooner. The adsorbate's atoms vibrate harmonically on a rigid slab, with imaginary modes and those under 50 cm⁻¹ raised to that, which understates the entropy of what is loosely bound.", "°C": [200, 300, 400], "rev-vdW-DF2_zero_point_change_on_adsorbing_eV": 0.02, "free_energy_of_adsorption_at_10_Pa_eV": {"rev-vdW-DF2": [-0.62, -0.33, -0.05], "r²SCAN+rVV10": [-0.71, -0.42, -0.13], "optB88-vdW": [-0.7, -0.41, -0.12], "RPBE": [0.65, 0.94, 1.23]}, "log10_rate_constant_per_s": {"rev-vdW-DF2": [-2.9, 0.8, 3.3], "r²SCAN+rVV10": [-3.8, 0.0, 2.7], "optB88-vdW": [-3.7, 0.1, 2.8], "RPBE": [10.7, 12.0, 12.9], "range": [14.5, 12.0, 10.2], "range_without_RPBE": [0.9, 0.8, 0.6]}}, "in_rev-vdW-DF2": {"bonded": "Al to 2 Al and 1 Sc; Br to 1 Sc; N to 1 Al", "bonds_to_the_slab_Å": {"Al1–Al(s)": [2.65, 2.89], "Al1–Sc(s)": [3.08], "Br3–Sc(s)": [2.82], "N8–Al(s)": [2.09]}, "own_bonds_Å": {"Al1–Br2": 2.31, "Al1–Br3": 2.4, "Al1–N8": 1.94, "C4–N8": 1.48, "N8–C9": 1.48}, "bader_charge_e": -0.97, "bader_charges_e": {"Al1": 1.47, "Br2": -0.78, "Br3": -0.77, "C4": 0.29, "N8": -1.5, "C9": 0.29}, "work_function_eV": {"clean": 4.43, "with_it": 4.48}, "d_band_centre_of_the_bonded_atoms_when_clean_eV": 1.95, "largest_move_of_a_slab_atom_Å": 0.37, "wavenumbers_cm-1": "26 35 47 65 97 103 113 158 177 189 236 261 285 314 348 391 443 527 886 1012 1069 1085 1128 1202 1383 1406 1412 1430 1434 1449 2861 2902 2949 2959 2995 3018", "poses_and_their_eV_above_it_on_the_structures_mesh": [["Al to 2 Al and 1 Sc; Br to 1 Sc; N to 1 Al", 0.0], ["Al to 2 Al and 1 Sc; Br to 1 Al and 1 Sc; N to 1 Sc", 0.05], ["Al to 2 Al and 1 Sc; Br to 1 Sc (×2); N to 1 Sc", 0.14]], "structure_Å": "Al1 0.00 0.00 2.30; Br2 -0.07 1.69 3.87; Br3 1.89 -1.42 2.71; C4 -2.75 -0.52 2.96; H5 -2.88 0.49 2.55; H6 -3.65 -1.12 2.72; H7 -2.68 -0.43 4.06; N8 -1.54 -1.17 2.42; C9 -1.37 -2.45 3.14; H10 -1.21 -2.27 4.22; H11 -2.27 -3.08 3.02; H12 -0.51 -3.01 2.75; Sc(s) 1.44 -1.35 -0.07; Al(s) -1.55 -1.45 0.34; Al(s) 0.00 1.17 -0.08"}, "run_times": ["a search for a fragment's poses with the learned potential PET-MAD (76 atoms): 542 s on 16 vCPUs (AMD EPYC).", "relaxations with a learned potential, and not DFT (76 atoms): 29 s on one shared H100.", "rev-vdW-DF2 relaxation of a slab, 6 runs (64 to 76 atoms): 17 to 274 s each on 16 vCPUs (AMD EPYC, Intel Xeon).", "rev-vdW-DF2 single point on a slab, with a search for lower electronic states, 3 runs (64 to 76 atoms): 14 to 209 s each on 16 vCPUs (AMD EPYC, Intel Xeon).", "r²SCAN+rVV10 single point on a slab, with a search for lower electronic states, 2 runs (64 to 76 atoms): 59 to 149 s each on 16 vCPUs (AMD EPYC, Intel Xeon).", "optB88-vdW single point on a slab, with a search for lower electronic states, 2 runs (64 to 76 atoms): 23 to 31 s each on 16 vCPUs (AMD EPYC).", "RPBE single point on a slab, with a search for lower electronic states, 2 runs (64 to 76 atoms): 12 to 62 s each on 16 vCPUs (AMD EPYC, Intel Xeon).", "rev-vdW-DF2 force constants of an adsorbate by finite differences in the DFT code, 2 runs (76 atoms): 1,139 to 1,698 s each on 16 vCPUs (Intel Xeon)."]}